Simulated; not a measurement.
{"material": "amorphous AlN on 4H-SiC", "family": "amorphous insulators on GaN and silicon carbide", "design": {"channel": "4H-SiC", "host": "Al", "guest": null, "share": 0.2, "nitrogen": 1}, "what": "one cell of amorphous AlN", "formula": "Al71N71", "method": "Quenched from the melt with the learned potential PET-MAD, which also gave the vibrations, and relaxed with its cell in r²SCAN (our DFT code). The gap with vibrations is from one snapshot, so its difference from the gap at rest is noisy. A gap is at Γ. It passes over one filled level for every 20 anions, and up to as many empty ones that are spread over fewer than ten atoms. Our DFT code is version 0.2.0, and VASP is version 6.6.1, in our patched build r10. PET-MAD gives forces in two ways, as the gradient of its energy and by a quicker direct prediction, which needn't agree with it. This cell was quenched with the gradient, and the glasses in the method's own check against measurements with the direct forces. The optical permittivity is from r²SCAN in VASP.", "check_against_measurements": {"summary": "Barriers for holes were compared with 18 photoemission values from three groups, mostly of simple oxides on GaN. A change of insulator within one group's values was 0.63 eV off, against 1.03 eV for predicting no change, but among the metal oxides alone it was hardly better than predicting no change. Barriers for electrons failed the same check (1.6 eV off, no better than no change), and oxynitrides, the interface's own dipole and the other properties are unchecked.", "properties": {"barrier for holes": {"bar": "missed, with an error in a change of 0.63 eV, where 0.5 was allowed and predicting no change gives 1.03", "least_change_taken_as_resolved": "0.65 eV"}}, "failed": {"barrier for electrons": "an error in a change of 1.63 eV, against a bar of 0.50 and 1.60 for predicting no change"}}, "known_limit": "Against 12 measured cases on GaN and SiC, ten of this method's conduction edges were within about 0.8 eV, as often high as low. MgO's was about 3 eV too low, and that of an oxide of Al and Ti 1.5 eV too high. So a change in the barrier for electrons between insulators was no better than predicting none.", "caveats": ["By our own rule, a cell is partly crystallised if its cations' strongest Bragg peak is over half a perfect crystal's. Glassy ones have 0.15 to 0.4 of it, and some lie between.", "The hybrid's gaps of these glasses can miss those of real films by about 2 eV either way. Silica's is 9.9 eV against a measured 8.9 (Afanas'ev and Stesmans, 2000), and MgO's barriers on GaN are 2.3 eV for holes and 0.1 for electrons, against a measured 1.2 and 2.8 (Supardan and colleagues, 2019)."], "quench_ps": 13.8, "partly_crystallised": false, "density_g_cm3": 2.955, "optical_permittivity_zz": 4.421, "gap_ev": {"r2scan": 2.591, "hse06": 3.333, "dielectric_dependent_pbe0": 3.874, "dielectric_dependent_pbe0_with_vibrations": 3.598}, "cations": {"Al": {"anions_around": 3.958, "median_bond_angstrom": 1.895}}, "largest_force_left_ev_angstrom": 0.041, "structure_from_learned_potential": {"lattice_angstrom": [[11.806, 0.0, 0.0], [0.0, 11.806, 0.0], [0.0, 0.0, 11.806]], "sites_fractional": [["Al", 0.7703, 0.9843, 0.418], ["N", 0.015, 0.096, 0.6921], ["N", 0.1592, 0.3159, 0.7537], ["N", 0.7391, 0.3763, 0.3325], ["N", 0.9036, 0.9564, 0.8328], ["Al", 0.4881, 0.2771, 0.6845], ["Al", 0.0688, 0.0828, 0.5394], ["Al", 0.3764, 0.3456, 0.0337], ["Al", 0.7528, 0.2582, 0.7491], ["N", 0.8946, 0.3486, 0.0888], ["Al", 0.8921, 0.8142, 0.8922], ["N", 0.2805, 0.4374, 0.1143], ["N", 0.0416, 0.1175, 0.1576], ["Al", 0.882, 0.7022, 0.3268], ["N", 0.0244, 0.7358, 0.8781], ["N", 0.5502, 0.9033, 0.8457], ["N", 0.7774, 0.6754, 0.4445], ["N", 0.2621, 0.814, 0.361], ["Al", 0.4576, 0.7125, 0.6361], ["Al", 0.5967, 0.355, 0.3909], ["N", 0.4988, 0.2435, 0.0583], ["Al", 0.5426, 0.0342, 0.3772], ["Al", 0.4972, 0.527, 0.8215], ["Al", 0.2303, 0.9579, 0.4098], ["Al", 0.0112, 0.4985, 0.361], ["Al", 0.7751, 0.5075, 0.4197], ["N", 0.7405, 0.0946, 0.7543], ["N", 0.7064, 0.2104, 0.1929], ["Al", 0.5592, 0.891, 0.5723], ["N", 0.8798, 0.5119, 0.8745], ["N", 0.0267, 0.2056, 0.9025], ["Al", 0.9604, 0.2095, 0.0485], ["Al", 0.5756, 0.3032, 0.9287], ["N", 0.3212, 0.9924, 0.7313], ["Al", 0.6345, 0.4467, 0.6185], ["N", 0.4047, 0.8427, 0.5697], ["Al", 0.7724, 0.2195, 0.3419], ["N", 0.0118, 0.762, 0.2707], ["N", 0.8846, 0.5536, 0.262], ["Al", 0.6556, 0.1419, 0.5753], ["N", 0.0336, 0.574, 0.0673], ["N", 0.3753, 0.0446, 0.4379], ["N", 0.4719, 0.8403, 0.1181], ["Al", 0.8911, 0.4697, 0.7163], ["Al", 0.1587, 0.7195, 0.3044], ["Al", 0.2552, 0.8808, 0.6443], ["N", 0.5111, 0.1913, 0.8218], ["N", 0.7201, 0.3226, 0.8849], ["Al", 0.3851, 0.919, 0.8526], ["Al", 0.0874, 0.2517, 0.3711], ["N", 0.0789, 0.3966, 0.2706], ["Al", 0.1715, 0.255, 0.8912], ["Al", 0.1909, 0.5514, 0.0464], ["N", 0.3661, 0.2276, 0.5862], ["N", 0.6089, 0.6211, 0.885], ["N", 0.0306, 0.5491, 0.699], ["N", 0.7542, 0.5411, 0.6721], ["N", 0.302, 0.7912, 0.9274], ["Al", 0.5456, 0.1978, 0.201], ["N", 0.2823, 0.2124, 0.9804], ["Al", 0.8097, 0.4117, 0.9692], ["N", 0.3379, 0.4964, 0.3376], ["Al", 0.3675, 0.2034, 0.4109], ["N", 0.9504, 0.7335, 0.5961], ["Al", 0.7534, 0.5969, 0.8264], ["N", 0.6125, 0.7553, 0.6419], ["Al", 0.6296, 0.7713, 0.8034], ["Al", 0.0438, 0.7102, 0.7235], ["Al", 0.351, 0.5593, 0.1937], ["Al", 0.5674, 0.5397, 0.0204], ["Al", 0.1809, 0.1117, 0.2401], ["N", 0.6325, 0.9016, 0.4313], ["N", 0.717, 0.7383, 0.2139], ["Al", 0.5437, 0.7299, 0.1964], ["N", 0.2393, 0.6701, 0.151], ["N", 0.0941, 0.254, 0.5299], ["Al", 0.2476, 0.0476, 0.0244], ["Al", 0.9639, 0.0759, 0.2958], ["Al", 0.5484, 0.9231, 0.006], ["N", 0.8908, 0.3151, 0.6808], ["Al", 0.8729, 0.0198, 0.6884], ["Al", 0.1597, 0.4712, 0.7405], ["Al", 0.7628, 0.5929, 0.1738], ["N", 0.3981, 0.6265, 0.7527], ["Al", 0.3851, 0.7656, 0.4321], ["N", 0.103, 0.0642, 0.3737], ["Al", 0.389, 0.0638, 0.6027], ["N", 0.8836, 0.9736, 0.5325], ["Al", 0.0078, 0.7238, 0.1208], ["Al", 0.2531, 0.5438, 0.4664], ["Al", 0.0163, 0.2442, 0.7414], ["Al", 0.6555, 0.7553, 0.3855], ["Al", 0.1515, 0.8359, 0.8846], ["N", 0.923, 0.2131, 0.3838], ["N", 0.9209, 0.4678, 0.4865], ["N", 0.6468, 0.2852, 0.6274], ["Al", 0.9907, 0.9903, 0.0623], ["N", 0.1841, 0.5491, 0.8827], ["Al", 0.3788, 0.5153, 0.6404], ["N", 0.5341, 0.0458, 0.225], ["N", 0.497, 0.4343, 0.6947], ["N", 0.6041, 0.4887, 0.4686], ["N", 0.827, 0.9863, 0.2616], ["N", 0.7042, 0.4831, 0.0858], ["N", 0.6969, 0.9545, 0.0379], ["Al", 0.9825, 0.4555, 0.1573], ["Al", 0.5818, 0.0517, 0.7736], ["Al", 0.2253, 0.3, 0.6091], ["N", 0.4781, 0.4321, 0.9431], ["Al", 0.3553, 0.747, 0.0696], ["Al", 0.7735, 0.6978, 0.6188], ["Al", 0.0086, 0.5923, 0.5481], ["N", 0.4732, 0.616, 0.1166], ["Al", 0.747, 0.0739, 0.1385], ["Al", 0.0312, 0.052, 0.8434], ["N", 0.2649, 0.0093, 0.172], ["N", 0.9184, 0.8382, 0.0574], ["N", 0.7846, 0.7477, 0.8008], ["Al", 0.9982, 0.8682, 0.5384], ["N", 0.4926, 0.262, 0.3378], ["Al", 0.7882, 0.0284, 0.9129], ["N", 0.2416, 0.2409, 0.316], ["N", 0.1135, 0.6013, 0.4242], ["N", 0.548, 0.0406, 0.6223], ["N", 0.8648, 0.0904, 0.0309], ["Al", 0.7554, 0.3551, 0.1752], ["N", 0.5124, 0.7029, 0.3483], ["N", 0.1194, 0.9768, 0.9525], ["N", 0.1867, 0.771, 0.7319], ["Al", 0.4251, 0.1542, 0.9475], ["Al", 0.0178, 0.582, 0.9084], ["N", 0.3872, 0.6202, 0.5215], ["Al", 0.9412, 0.3099, 0.524], ["Al", 0.4121, 0.9778, 0.1662], ["N", 0.6875, 0.1199, 0.429], ["N", 0.1412, 0.9346, 0.5473], ["N", 0.2429, 0.4583, 0.601], ["N", 0.404, 0.0084, 0.9848], ["Al", 0.2739, 0.6737, 0.8248], ["Al", 0.2394, 0.3844, 0.2584], ["Al", 0.4774, 0.5601, 0.4086], ["Al", 0.7892, 0.8681, 0.1451]]}, "structure_after_r2scan": {"lattice_angstrom": [[11.52, -0.054, 0.033], [-0.054, 12.042, 0.028], [0.033, 0.028, 11.787]], "sites_fractional": [["Al", 0.7701, 0.9844, 0.4187], ["N", 0.0163, 0.0989, 0.6916], ["N", 0.1612, 0.3193, 0.7552], ["N", 0.7393, 0.3733, 0.3315], ["N", 0.9055, 0.9544, 0.8315], ["Al", 0.4867, 0.2781, 0.6857], ["Al", 0.0659, 0.0832, 0.5374], ["Al", 0.3745, 0.3438, 0.0353], ["Al", 0.7523, 0.2568, 0.75], ["N", 0.8974, 0.3482, 0.0874], ["Al", 0.8931, 0.8159, 0.8964], ["N", 0.2792, 0.4386, 0.1146], ["N", 0.0429, 0.1186, 0.1571], ["Al", 0.8782, 0.6994, 0.3227], ["N", 0.0257, 0.735, 0.8822], ["N", 0.5516, 0.9031, 0.8435], ["N", 0.7764, 0.6724, 0.4442], ["N", 0.2633, 0.8168, 0.3592], ["Al", 0.457, 0.7122, 0.6354], ["Al", 0.5932, 0.3568, 0.3892], ["N", 0.4999, 0.245, 0.0587], ["Al", 0.5417, 0.0303, 0.376], ["Al", 0.4946, 0.5253, 0.8215], ["Al", 0.23, 0.9581, 0.4087], ["Al", 0.0111, 0.4988, 0.3626], ["Al", 0.7753, 0.5055, 0.4142], ["N", 0.7424, 0.0971, 0.7611], ["N", 0.7097, 0.2086, 0.1921], ["Al", 0.5588, 0.8921, 0.5741], ["N", 0.8804, 0.512, 0.8738], ["N", 0.0255, 0.2031, 0.9006], ["Al", 0.9585, 0.2081, 0.0484], ["Al", 0.5746, 0.3055, 0.9278], ["N", 0.3198, 0.9926, 0.7313], ["Al", 0.6358, 0.4452, 0.6175], ["N", 0.4033, 0.8399, 0.5707], ["Al", 0.7695, 0.2189, 0.3413], ["N", 0.01, 0.7603, 0.2694], ["N", 0.8815, 0.5503, 0.2658], ["Al", 0.6516, 0.1442, 0.571], ["N", 0.0296, 0.5749, 0.0698], ["N", 0.3769, 0.0457, 0.4387], ["N", 0.4732, 0.8399, 0.1185], ["Al", 0.8907, 0.4692, 0.7167], ["Al", 0.1573, 0.7207, 0.3081], ["Al", 0.2557, 0.8812, 0.6436], ["N", 0.5101, 0.1923, 0.8216], ["N", 0.7212, 0.3247, 0.8829], ["Al", 0.3847, 0.921, 0.8527], ["Al", 0.0857, 0.2544, 0.3698], ["N", 0.0789, 0.3972, 0.2747], ["Al", 0.1722, 0.2547, 0.8909], ["Al", 0.1899, 0.5505, 0.0453], ["N", 0.3661, 0.2267, 0.5855], ["N", 0.6058, 0.6202, 0.8847], ["N", 0.0311, 0.5524, 0.6978], ["N", 0.7532, 0.542, 0.6729], ["N", 0.3038, 0.7921, 0.9268], ["Al", 0.5458, 0.197, 0.2014], ["N", 0.2812, 0.211, 0.9833], ["Al", 0.811, 0.4116, 0.9682], ["N", 0.3388, 0.4975, 0.3367], ["Al", 0.3665, 0.2018, 0.4112], ["N", 0.9483, 0.7337, 0.5966], ["Al", 0.7536, 0.5974, 0.8268], ["N", 0.615, 0.7572, 0.6409], ["Al", 0.6301, 0.7707, 0.8036], ["Al", 0.0408, 0.7098, 0.7255], ["Al", 0.3495, 0.5606, 0.193], ["Al", 0.5658, 0.5389, 0.0192], ["Al", 0.1822, 0.113, 0.2418], ["N", 0.6308, 0.9002, 0.4309], ["N", 0.7227, 0.7349, 0.2118], ["Al", 0.5475, 0.7304, 0.1953], ["N", 0.2357, 0.6702, 0.1493], ["N", 0.0942, 0.2537, 0.5288], ["Al", 0.2466, 0.0499, 0.0267], ["Al", 0.9632, 0.0776, 0.2954], ["Al", 0.5503, 0.9195, 0.0034], ["N", 0.8911, 0.3171, 0.6813], ["Al", 0.8725, 0.0211, 0.6903], ["Al", 0.1594, 0.4723, 0.7407], ["Al", 0.7649, 0.5907, 0.1694], ["N", 0.3968, 0.6244, 0.7505], ["Al", 0.385, 0.7652, 0.4328], ["N", 0.103, 0.0635, 0.3746], ["Al", 0.3876, 0.0671, 0.6044], ["N", 0.8825, 0.9737, 0.536], ["Al", 0.019, 0.7263, 0.1189], ["Al", 0.2522, 0.5432, 0.4651], ["Al", 0.0162, 0.2437, 0.7411], ["Al", 0.6552, 0.7558, 0.3904], ["Al", 0.1517, 0.8382, 0.8838], ["N", 0.922, 0.2119, 0.3852], ["N", 0.9199, 0.467, 0.4882], ["N", 0.6464, 0.2845, 0.6245], ["Al", 0.9924, 0.992, 0.0631], ["N", 0.1836, 0.5498, 0.8831], ["Al", 0.3791, 0.5161, 0.6385], ["N", 0.5394, 0.0458, 0.2227], ["N", 0.4954, 0.4328, 0.6956], ["N", 0.6037, 0.4875, 0.4666], ["N", 0.8276, 0.9851, 0.2627], ["N", 0.7043, 0.4809, 0.085], ["N", 0.7001, 0.9491, 0.0376], ["Al", 0.9828, 0.455, 0.1592], ["Al", 0.5821, 0.0534, 0.7746], ["Al", 0.2251, 0.3019, 0.6084], ["N", 0.4752, 0.4312, 0.9433], ["Al", 0.3559, 0.7467, 0.0689], ["Al", 0.7734, 0.6942, 0.615], ["Al", 0.0059, 0.5939, 0.5484], ["N", 0.474, 0.6185, 0.1156], ["Al", 0.741, 0.0697, 0.1417], ["Al", 0.0334, 0.0528, 0.8424], ["N", 0.2656, 0.011, 0.1744], ["N", 0.926, 0.8409, 0.0592], ["N", 0.787, 0.7453, 0.8059], ["Al", 0.9965, 0.8682, 0.5411], ["N", 0.4908, 0.2633, 0.335], ["Al", 0.7898, 0.0263, 0.9138], ["N", 0.2413, 0.2417, 0.3141], ["N", 0.1125, 0.6038, 0.4238], ["N", 0.549, 0.0395, 0.6233], ["N", 0.8633, 0.0894, 0.032], ["Al", 0.7552, 0.3523, 0.1742], ["N", 0.5125, 0.7027, 0.3471], ["N", 0.1218, 0.9781, 0.9512], ["N", 0.186, 0.7732, 0.7322], ["Al", 0.4273, 0.154, 0.9506], ["Al", 0.0169, 0.5844, 0.911], ["N", 0.3871, 0.621, 0.5208], ["Al", 0.9404, 0.3121, 0.5246], ["Al", 0.4145, 0.9768, 0.1632], ["N", 0.6847, 0.1167, 0.4271], ["N", 0.1406, 0.9357, 0.5475], ["N", 0.2417, 0.457, 0.5978], ["N", 0.4071, 0.0091, 0.9858], ["Al", 0.2726, 0.6758, 0.8249], ["Al", 0.2419, 0.3841, 0.2597], ["Al", 0.478, 0.5625, 0.4071], ["Al", 0.794, 0.8676, 0.1467]]}, "run_times": ["r²SCAN and HSE06 on the channel's crystal in our DFT code (8 atoms): 8 s on 16 vCPUs (Intel Xeon).", "melt and quench of the insulator on the channel with PET-MAD, 10 runs (316 atoms): 1,041 to 3,436 s each on 16 vCPUs (AMD EPYC, Intel Xeon).", "r²SCAN relaxation of the stack in our DFT code, 10 runs (412 atoms): 149 to 624 s each on 16 vCPUs (AMD EPYC, Intel Xeon).", "melt, quench and vibrations of the glass with PET-MAD, on its energy's gradient, 6 runs (142 atoms): 4,654 to 4,740 s each on 4 vCPUs (AMD EPYC).", "r²SCAN relaxation of the glass in our DFT code, 6 runs (142 atoms): 60 to 143 s each on 16 vCPUs (AMD EPYC, Intel Xeon).", "levels of the glass in our DFT code, once with HSE06 and twice with dielectric-dependent PBE0, 6 runs (142 atoms): 159 to 272 s each on 16 vCPUs (AMD EPYC, Intel Xeon)."]}